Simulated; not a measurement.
{"formula": "CaMg3Ni8", "space_group": "R3m", "property": "Bader charges", "method": {"name": "r²SCAN, with Bader's analysis of the density", "program": "our DFT code", "known_error": "In our tests on over 100 crystals, our DFT code's and VASP's mean charges of an element differed by 0.01 e in the median, and by about 0.3 e at most, in perchlorates, where our DFT code's match a calculation with all the electrons."}, "notes": ["Sites are numbered by element in the order of the structure's list, and are given only where an element's atoms differ by 0.05 e or more.", "A Bader charge is not an oxidation state: in a salt it's usually smaller, and in an alloy it also counts how the atoms share the space.", "Our own script averages the atoms' charges, and gives any maximum of the density on a bond between two like atoms of a non-metal or metalloid to those atoms.", "Electrons between the atoms, as in an electride, count as an atom's unless the density has a maximum there."], "caution": "The crystal's structure or ground state is in some doubt; see the notes after the results.", "values": {"mean_charges_e": {"Ca": 1.24, "Mg": 1.58, "Ni": -0.75}, "charges_of_unlike_sites_e": {"Ni1": -0.72, "Ni2": -0.77, "Ni3": -0.71, "Ni4": -0.79}, "mean_basin_volumes_Å3": {"Ca": 11.8, "Mg": 5.8, "Ni": 16.4}}, "structure": {"cell": {"a": 4.837, "c": 23.794}, "sites": [["Ca", "3a", 0, 0, 0], ["Mg", "3a", 0, 0, 0.1274], ["Mg", "3a", 0, 0, 0.499], ["Mg", "3a", 0, 0, 0.6204], ["Ni", "3a", 0, 0, 0.3118], ["Ni", "3a", 0, 0, 0.8124], ["Ni", "9b", 0.1657, 0.8343, 0.398], ["Ni", "9b", 0.1685, 0.8315, 0.8936]], "relaxed_in": "r²SCAN", "starting_structure": "a calculated one, made by putting other elements into a structure from the Materials Project or the Crystallography Open Database and relaxing it with the learned potential PET-OMat"}, "ground_state": {"method": "r²SCAN", "program": "our DFT code", "energy_above_hull_meV_per_atom": 11, "magnetic_order": "ferromagnetic", "kind_of_order_is_decided_in_this_method": false}, "notes_on_the_results": {"notes": ["The remaining notes are on the crystal's structure and ground state.", "The magnetic order is undecided, since the lowest states are too close to rank with confidence. DFT often gives a metal weak moments that the real one lacks, so this one's may not be real."]}, "run_times": {"this_property": ["Our DFT code, r²SCAN single point with Bader charges (12 atoms, 500 k-points, spin-polarised): 47 s on 16 vCPUs (AMD EPYC)."]}}